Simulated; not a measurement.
{"material": "amorphous SiO₂/largely crystalline HfO₂ with an oxide layer of P, at 3.6×10¹⁴ cations/cm²", "family": "thinner and thicker dipole layers between amorphous silica and largely crystalline hafnia", "design": {"dopant": "P", "codopant": null, "share": 50, "cations": 4}, "added_cations_1e14_per_cm2": {"P": 3.63}, "method": "Learned potentials made this structure. NEP89 quenched the two films, and PET-MAD relaxed them, and then, with every mass set to 25 u, melted the middle of the stack at 5000 K, held it at 3200 K for 4.5 ps, cooled it to 1400 K in 9 ps and then to 100 K, and relaxed it. r²SCAN at 500 eV (PAW, Γ point, dipole correction) then relaxed it for up to 12 steps, towards 0.12 eV/Å. Atoms tagged 0 stayed where the potentials put them, and those tagged 2 moved as one body. The undoped stacks' and crystalline oxides' values were calculated beforehand in the DFT code, with the same PAW files. A threshold shift is the vacuum step of a blank, which is the same stack with a layer of HfO₂, less this stack's. In trials with P alone, at eight cations a cell, no chain of bonds joined the silica to the hafnia in 3 of 16 cells. The shift of such a cell is that of two separate faces with the oxide between them, and not of a bonded gate stack. The blank's layer has as many cations as this one. What HSE06 adds to the blank is taken from a blank with eight. No cell was tested for whether bonds still join the silica to the hafnia.", "check_against_measurements": "At this dose the method failed its check. With La, Al and Y, mean shifts from the blank were 0.165 V off, where predicting no shift gives 0.166, though the three came out in the measured order. From the stack with no layer, which wasn't the check's zero, they were 0.05 V off. The measured values were interpolated or scaled from other doses, and the other elements and quantities are unchecked at this one. No measured shift was compared for P.", "limits": "There is no silicon channel, gate metal or fixed charge, and the layer was put at the interface by hand. The potentials have no explicit long-range electrostatics. PET-MAD's energies favour large dipoles more than r²SCAN's do, so it probably exaggerates differences between layers. The slab's free faces can set its gap. The melt's height is fixed by an assumed volume for each oxide, which the added thickness mostly repeats.", "note": "This is one small glass. Its step scatters from glass to glass by 0.6 to 1.2 V, depending on the layer, so only the mean of many is a prediction. A state's shares are as the DFT code divides it among the atoms, and another division would give other shares.", "zero_of_the_shifts": "The blank only adds HfO₂ to HfO₂, which should shift nothing, yet its vacuum step lies 0.21 ± 0.05 V from that of the stack with no layer, for an unknown cause. So the zero of these shifts is unsure by about that much, and those from the blank were mostly more negative than the measured ones.", "threshold_shift_of_all_cells_V": {"mean": -0.43, "standard_error": 0.091, "cells": 123, "mean_from_the_stack_with_no_layer": -0.207}, "r2SCAN": {"vacuum_step_hafnia_less_silica_eV": -1.694, "slab_gap_eV": 4.138, "highest_filled_state_shares": {"Si": 0.03, "O": 0.95, "Hf": 0.02, "P": 0.0}, "lowest_empty_state_shares": {"Si": 0.0, "O": 0.37, "Hf": 0.63, "P": 0.0}, "threshold_shift_V": 0.627, "largest_force_left_eV_per_angstrom": 0.07, "dopants": {"P": {"effective_coordination_number": 3.95, "oxygen_bond_angstrom": 1.538, "share_of_its_oxygens_on_Si": 0.13, "share_of_its_oxygens_on_Hf": 0.8}}, "Si_O_Si_bridges": 44, "oxygens_on_one_Si": 8, "O_O_bonds": 0}, "structure_from_the_learned_potentials": {"cell_angstrom": [10.5, 10.5, 28.0], "elements": "Si Si Si O O Si O Si O O O O O Si O Si O Si O O O Si O O Si O O O O O Si Si Si O Si Si O Si O O O O Si O Si O O O O O Si Si O O O Si Si O O O Si O O Si O O O O O O O O Hf O O O Hf O O O O O O O O O O O Hf Hf O O O O Hf O Hf Hf Hf Hf Hf O O O O Hf O Hf O Hf Hf O O O O Hf O O Hf O Hf Hf Hf O O Hf Hf O Hf Hf O O O O Hf O O O O O O O O O O O P P P O O O O O O O O P", "tags": "10000010011110101010001000001111110011000001101000111111111011110110100012221221221222211111122111212121121212221121112221122111221221211122122111111111111111", "positions_angstrom": [[3.23, 6.674, 11.535], [4.351, 6.326, 8.585], [2.448, 8.462, 7.736], [2.838, 4.144, 5.896], [7.627, 9.33, 5.038], [5.653, 1.527, 7.485], [5.176, 0.752, 8.794], [7.677, 0.293, 5.732], [6.146, 0.677, 6.166], [0.547, 4.074, 12.268], [9.83, 5.096, 14.965], [3.685, 6.388, 10.033], [2.015, 7.625, 11.937], [7.079, 5.138, 5.838], [8.703, 7.365, 11.992], [1.261, 4.443, 6.146], [2.039, 3.996, 10.12], [0.442, 7.311, 6.087], [4.434, 9.259, 10.354], [1.574, 8.473, 6.352], [0.241, 3.421, 5.344], [9.214, 2.897, 5.661], [8.53, 4.741, 11.876], [8.537, 1.519, 5.002], [8.112, 7.9, 5.668], [5.745, 7.101, 8.426], [7.882, 7.853, 7.289], [10.353, 6.924, 7.537], [9.961, 3.729, 9.896], [8.993, 10.074, 11.633], [0.109, 7.472, 9.055], [8.533, 8.654, 11.036], [7.768, 6.094, 11.501], [0.466, 6.097, 9.832], [7.291, 6.694, 8.278], [4.309, 4.074, 6.574], [2.426, 10.304, 12.714], [8.287, 4.955, 15.611], [3.362, 9.729, 8.084], [4.557, 2.524, 6.887], [8.149, 4.062, 5.277], [8.451, 0.153, 7.15], [8.473, 1.536, 8.019], [9.403, 8.358, 9.687], [3.946, 10.441, 9.391], [7.405, 5.312, 7.43], [1.402, 8.434, 8.986], [3.285, 7.091, 7.65], [7.002, 2.208, 8.088], [9.685, 7.836, 5.234], [5.42, 8.808, 11.501], [9.658, 3.692, 11.505], [7.708, 6.272, 9.826], [3.024, 5.192, 12.208], [9.061, 2.227, 11.859], [9.562, 0.952, 10.987], [2.182, 0.979, 11.656], [9.04, 1.089, 9.465], [0.657, 0.97, 11.109], [4.376, 4.826, 8.009], [2.091, 3.924, 11.749], [6.427, 6.044, 12.375], [2.598, 2.467, 12.238], [0.736, 4.561, 9.333], [0.984, 4.418, 7.765], [3.01, 0.882, 10.257], [0.851, 6.995, 14.476], [9.368, 2.627, 7.259], [4.61, 7.495, 12.102], [7.318, 6.586, 5.104], [1.026, 5.926, 5.508], [5.529, 4.662, 5.649], [1.396, 9.543, 18.759], [3.864, 6.372, 21.176], [6.351, 1.126, 22.935], [3.864, 9.871, 21.177], [4.17, 6.397, 18.384], [6.393, 6.372, 20.978], [1.146, 6.368, 20.999], [3.731, 2.531, 18.286], [6.35, 4.623, 22.932], [3.551, 1.118, 22.996], [5.877, 0.104, 17.066], [8.79, 8.12, 22.998], [1.105, 4.618, 22.955], [6.351, 8.128, 22.928], [9.12, 2.865, 21.184], [4.317, 10.395, 14.952], [7.374, 7.451, 16.622], [2.021, 8.576, 13.702], [4.91, 8.142, 19.32], [2.455, 5.134, 19.13], [3.455, 5.046, 16.856], [6.392, 9.879, 20.974], [2.402, 6.369, 22.579], [5.658, 2.571, 16.708], [0.813, 6.364, 18.834], [7.38, 1.591, 16.123], [10.238, 1.117, 21.478], [5.77, 2.898, 18.701], [7.643, 9.87, 22.563], [3.592, 7.627, 14.377], [1.147, 9.87, 20.998], [10.252, 4.566, 19.39], [2.383, 7.697, 18.504], [2.402, 2.868, 22.578], [4.361, 4.846, 14.566], [10.235, 4.617, 21.481], [7.563, 8.61, 18.201], [7.643, 6.37, 22.565], [2.402, 9.869, 22.579], [9.12, 9.868, 21.182], [10.47, 8.074, 19.385], [5.4, 1.072, 19.432], [6.395, 2.868, 20.976], [2.115, 3.239, 19.043], [3.242, 2.805, 15.591], [9.125, 0.493, 16.025], [7.643, 2.866, 22.564], [3.55, 8.119, 22.995], [4.982, 4.622, 21.459], [9.64, 2.725, 18.712], [6.081, 9.664, 18.846], [1.148, 2.863, 20.996], [3.866, 2.87, 21.18], [5.338, 6.555, 14.035], [4.06, 1.146, 16.661], [0.683, 6.071, 16.822], [4.981, 8.123, 21.457], [4.983, 1.121, 21.458], [2.839, 0.059, 17.819], [1.106, 8.12, 22.956], [8.789, 4.616, 22.996], [8.318, 5.702, 17.068], [10.236, 8.119, 21.481], [0.782, 2.927, 17.657], [10.435, 1.078, 19.394], [5.142, 4.736, 19.26], [1.107, 1.121, 22.955], [8.793, 1.116, 22.997], [0.454, 9.675, 14.733], [9.12, 6.369, 21.186], [3.549, 4.621, 22.993], [5.458, 6.906, 16.973], [6.154, 8.519, 14.756], [7.182, 5.964, 14.921], [0.67, 5.785, 15.327], [3.292, 4.327, 15.541], [9.934, 9.668, 15.871], [8.941, 8.507, 15.736], [5.453, 9.839, 12.771], [1.815, 4.729, 14.995], [0.234, 9.533, 17.188], [7.772, 2.32, 18.138], [6.697, 0.519, 14.519], [8.02, 3.373, 15.527], [6.892, 8.734, 10.851], [5.639, 9.931, 14.324]]}, "structure_after_r2SCAN": {"cell_angstrom": [10.5, 10.5, 28.0], "elements": "Si Si Si O O Si O Si O O O O O Si O Si O Si O O O Si O O Si O O O O O Si Si Si O Si Si O Si O O O O Si O Si O O O O O Si Si O O O Si Si O O O Si O O Si O O O O O O O O Hf O O O Hf O O O O O O O O O O O Hf Hf O O O O Hf O Hf Hf Hf Hf Hf O O O O Hf O Hf O Hf Hf O O O O Hf O O Hf O Hf Hf Hf O O Hf Hf O Hf Hf O O O O Hf O O O O O O O O O O O P P P O O O O O O O O P", "tags": "10000010011110101010001000001111110011000001101000111111111011110110100012221221221222211111122111212121121212221121112221122111221221211122122111111111111111", "positions_angstrom": [[3.373, 6.674, 11.57], [4.351, 6.326, 8.585], [2.448, 8.462, 7.736], [2.838, 4.144, 5.896], [7.627, 9.33, 5.038], [5.653, 1.527, 7.485], [5.209, 0.73, 8.785], [7.677, 0.293, 5.732], [6.146, 0.677, 6.166], [0.648, 4.073, 12.271], [10.234, 5.136, 14.906], [3.75, 6.396, 10.052], [2.179, 7.642, 11.986], [7.079, 5.138, 5.838], [8.751, 7.41, 11.958], [1.261, 4.443, 6.146], [2.11, 4.048, 10.107], [0.442, 7.311, 6.087], [4.459, 9.314, 10.386], [1.574, 8.473, 6.352], [0.241, 3.421, 5.344], [9.214, 2.897, 5.661], [8.659, 4.783, 11.885], [8.537, 1.519, 5.002], [8.112, 7.9, 5.668], [5.745, 7.101, 8.426], [7.882, 7.853, 7.289], [10.353, 6.924, 7.537], [10.041, 3.708, 9.909], [9.019, 10.096, 11.616], [0.131, 7.467, 9.047], [8.576, 8.688, 10.99], [7.869, 6.106, 11.469], [0.478, 6.102, 9.839], [7.291, 6.694, 8.278], [4.309, 4.074, 6.574], [2.67, 10.345, 12.643], [8.66, 5.036, 15.47], [3.362, 9.729, 8.084], [4.557, 2.524, 6.887], [8.149, 4.062, 5.277], [8.451, 0.153, 7.15], [8.473, 1.536, 8.019], [9.441, 8.382, 9.652], [3.961, 10.449, 9.374], [7.405, 5.312, 7.43], [1.426, 8.422, 8.995], [3.285, 7.091, 7.65], [7.002, 2.208, 8.088], [9.685, 7.836, 5.234], [5.518, 8.846, 11.455], [9.753, 3.701, 11.516], [7.766, 6.269, 9.804], [3.134, 5.191, 12.223], [9.139, 2.244, 11.87], [9.619, 0.968, 10.985], [2.269, 1.005, 11.618], [9.08, 1.113, 9.464], [0.713, 0.94, 11.16], [4.376, 4.826, 8.009], [2.187, 3.948, 11.734], [6.534, 6.044, 12.342], [2.692, 2.486, 12.195], [0.784, 4.574, 9.335], [0.984, 4.418, 7.765], [3.01, 0.928, 10.172], [1.236, 7.073, 14.554], [9.368, 2.627, 7.259], [4.753, 7.53, 12.094], [7.318, 6.586, 5.104], [1.026, 5.926, 5.508], [5.529, 4.662, 5.649], [1.847, 9.609, 18.688], [4.468, 6.389, 21.123], [6.955, 1.143, 22.882], [4.468, 9.888, 21.124], [4.678, 6.438, 18.307], [6.998, 6.389, 20.925], [1.75, 6.385, 20.946], [4.269, 2.55, 18.274], [6.954, 4.64, 22.879], [4.156, 1.135, 22.942], [6.323, 0.156, 17.005], [9.395, 8.137, 22.945], [1.71, 4.636, 22.902], [6.955, 8.146, 22.875], [9.724, 2.882, 21.13], [4.697, 10.467, 14.914], [7.792, 7.521, 16.494], [2.347, 8.646, 13.698], [5.458, 8.147, 19.255], [3.024, 5.17, 19.108], [3.867, 5.069, 16.812], [6.997, 9.896, 20.921], [3.007, 6.386, 22.525], [6.119, 2.616, 16.642], [1.382, 6.4, 18.794], [7.816, 1.677, 15.991], [10.842, 1.134, 21.425], [6.318, 2.941, 18.626], [8.248, 9.887, 22.51], [3.925, 7.729, 14.417], [1.752, 9.887, 20.944], [10.855, 4.552, 19.336], [2.898, 7.732, 18.397], [3.006, 2.885, 22.525], [4.702, 4.897, 14.489], [10.839, 4.634, 21.428], [8.028, 8.647, 18.089], [8.248, 6.387, 22.512], [3.007, 9.886, 22.526], [9.724, 9.885, 21.128], [11.015, 8.099, 19.342], [5.993, 1.118, 19.384], [6.999, 2.885, 20.922], [2.653, 3.285, 18.986], [3.659, 2.845, 15.555], [9.551, 0.572, 15.991], [8.247, 2.883, 22.511], [4.155, 8.136, 22.942], [5.586, 4.639, 21.406], [10.188, 2.728, 18.647], [6.582, 9.707, 18.774], [1.752, 2.88, 20.943], [4.47, 2.888, 21.126], [5.635, 6.647, 14.054], [4.508, 1.2, 16.614], [1.071, 6.026, 16.828], [5.585, 8.14, 21.404], [5.587, 1.138, 21.405], [3.305, 0.118, 17.791], [1.711, 8.138, 22.902], [9.394, 4.633, 22.943], [8.676, 5.751, 16.945], [10.84, 8.136, 21.427], [1.324, 2.913, 17.599], [10.999, 1.069, 19.325], [5.709, 4.781, 19.181], [1.711, 1.138, 22.902], [9.397, 1.133, 22.944], [0.84, 9.791, 14.67], [9.725, 6.386, 21.133], [4.154, 4.638, 22.94], [5.859, 6.948, 16.795], [6.534, 8.602, 14.681], [7.6, 6.078, 14.773], [1.058, 5.813, 15.324], [3.676, 4.364, 15.492], [10.347, 9.747, 15.822], [9.352, 8.596, 15.651], [5.713, 9.876, 12.717], [2.193, 4.756, 14.964], [0.673, 9.579, 17.117], [8.319, 2.401, 17.999], [7.064, 0.586, 14.418], [8.369, 3.46, 15.341], [6.95, 8.746, 10.733], [5.998, 10.0, 14.248]]}, "run_times": ["melt and quench of 2 cells with the learned potential PET-MAD, 64 runs (158 atoms): 2,179 to 6,415 s each on 4 vCPUs (AMD EPYC, Intel Xeon).", "r²SCAN relaxation, 128 runs (158 atoms): 103 to 735 s each on 16 vCPUs (AMD EPYC, Intel Xeon).", "HSE06 single point, 4 runs (158 atoms): 361 to 470 s each on 16 vCPUs (AMD EPYC)."]}